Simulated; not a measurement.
{"formula": "BaMg2(AsO4)2", "space_group": "R-3", "property": "band gap under pressure", "method": {"name": "r²SCAN, from cells of slightly less and more volume with the shape and atoms relaxed, at 0 K", "program": "dft", "known_error": "In our tests of r²SCAN on nine mostly stiff crystals without moments, the gap's dE/d ln V was on average 1.0 eV from the measured one and its dE/dP 7 meV per GPa, though a soft crystal's error per GPa can be many times that."}, "notes": ["The remaining notes are on the crystal's structure and ground state.", "The gap in r²SCAN is typically 20 to 30% too narrow, by our tests."], "caution": "Some of these results are doubtful; see the notes after them.", "structure": {"cell": {"a": 5.004, "c": 23.409}, "sites": [["Ba", "3a", 0, 0, 0], ["Mg", "6c", 0, 0, 0.1702], ["As", "6c", 0, 0, 0.4262], ["O", "6c", 0, 0, 0.3553], ["O", "18f", 0.0047, 0.3499, 0.2171]], "relaxed_in": "r²SCAN", "starting_structure": "a calculated one, made by putting other elements into a structure from the Materials Project or the Crystallography Open Database and relaxing it with the learned potential PET-OMat"}, "values": {"gap_slope_with_pressure_meV_per_GPa": -2.8, "gap_slope_with_log_volume_eV": 0.15, "least_direct_gap_slope_with_log_volume_eV": 0.15, "hydrostatic_bulk_modulus_GPa": 52.5}, "ground_state": {"method": "r²SCAN", "program": "dft", "energy_above_hull_meV_per_atom": 0, "band_gap_eV": 4.58, "magnetic_order": "none"}, "notes_on_the_results": {"notes": ["With 2% less and more volume (steps of 0.02 in ln V), and the shape and atoms relaxed, the pressure changes by +1.11 and −0.99 GPa, which is a bulk modulus of 52.5 GPa. Each 1% of volume changes a by 0.09% and c by 0.81%.", "The r²SCAN gap changes by −5 meV when squeezed and by +1 meV when stretched, so dE/d ln V is 0.15 eV and dE/dP is −2.8 meV per GPa. The two sides differ, so that slope is rough.", "The gap stays direct, so the least direct gap has nearly the same slope.", "A slope of under 1 eV in the volume is within the method's error, so even its sign is unsure."]}, "run_times": {"this_property": ["r²SCAN relaxation in a fixed cell, 5 runs (13 atoms, 256 k-points): from 8 s (1 step) to 14 s (4 steps) on 16 vCPUs (AMD EPYC), summing to 55 s.", "r²SCAN single point with band energies, 3 runs (13 atoms, 64 k-points, bands at 32 k-points): 9 to 11 s each on 4 vCPUs (AMD EPYC), summing to 30 s.", "Together these used 17 vCPU-minutes."]}}